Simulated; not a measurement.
{"formula": "Mg2HgS3", "space_group": "Fdd2", "property": "refractive index and optical absorption", "method": {"name": "r²SCAN by independent particles, moved to HSE06's gap, without excitons, local fields, phonons or spin–orbit coupling", "program": "dft", "known_error": "In our tests on 54 crystals with direct gaps over 1.2 eV, it missed the refractive index measured below the gap by 3% on average, while Abbe numbers were about a quarter too high, and absorption near the edge was often only half the measured."}, "notes": ["The onsets share the error of HSE06's gap. In our tests on 150 semiconductors to which it gave 1 to 4 eV, HSE06 missed the measured gap by 0.3 eV on average, and was up to about 1 eV too narrow in ionic ones.", "The remaining notes are on the crystal's structure and ground state.", "The gap in r²SCAN is typically 20 to 30% too narrow, by our tests."], "structure": {"cell": {"a": 8.116, "b": 24.353, "c": 11.504}, "sites": [["Mg", "8a", 0, 0, 0], ["Mg", "8a", 0, 0, 0.4986], ["Mg", "16b", 0.0015, 0.1657, 0.4978], ["Hg", "16b", 0.0004, 0.3312, 0.4989], ["S", "16b", 0, 0.2455, 0.3684], ["S", "16b", 0.0102, 0.0811, 0.875], ["S", "16b", 0.0092, 0.4173, 0.8775]], "relaxed_in": "r²SCAN", "starting_structure": "a calculated one from the Alexandria database"}, "values": {"refractive_index_at_long_wavelengths": 2.2, "electronic_permittivity": 4.85, "refractive_index_at_589_nm": 2.33, "refractive_index_at_589_nm_by_polarisation": {"along a": 2.35, "along b": 2.33, "along c": 2.32}, "birefringence_at_long_wavelengths": 0.015, "birefringence_at_589_nm": 0.023, "abbe_number": null, "onset_of_direct_absorption_at_1_per_μm_eV": 2.8, "onset_above_band_gap_eV": 0.06, "onset_of_direct_absorption_at_10_per_μm_eV": 3.49, "direct_absorption_at_589_nm_per_μm": 0, "efficiency_of_an_ideal_solar_cell_0.5_μm_thick_by_direct_absorption_percent": 7.0}, "ground_state": {"method": "r²SCAN", "program": "dft", "energy_above_hull_meV_per_atom": 34, "magnetic_order": "none"}, "notes_on_the_results": {"notes": ["Every transition is moved up by 0.55 eV, which makes the least direct gap 2.75 eV, as in HSE06. That is also its band gap.", "The transition across r²SCAN's least direct gap, at Γ, is allowed: its Kane energy 2|p|²/m is 1.30 eV, as a mean over polarisations (0.00 along a, 0.00 along b and 3.9 along c). Another strong transition lies only 0.07 eV higher, and isn't counted.", "The polarisations' onsets lie close together: their spread, from where one reaches 1 per μm to where all do, is 0.08 eV.", "Up to 10 eV, the mean ε₂, smoothed, has peaks of 4.7 at 4.6 eV, 7.7 at 7.0 eV and 7.7 at 8.8 eV.", "The mean index rises by 0.1315 from 656 to 486 nm, for an Abbe number of 10.1, which doesn't count, since the crystal absorbs at or near those wavelengths.", "Sunlight (AM1.5G) offers 3.6 mA/cm² above the band gap of 2.75 eV, of which a film 500 nm thick on a mirror, with no reflection at its front, absorbs 3.1. With only the radiative loss of a perfect absorber with that gap, a film's efficiency would be 7.0%."]}, "run_times": {"this_property": ["HSE06 single point (24 atoms, 25 k-points): 24 s on 32 vCPUs (AMD EPYC).", "r²SCAN single point with independent-particle optics, 2 runs (24 atoms, 32 k-points): 40 s (1 k-point for the optics, 41 empty bands) and 7.8 min (105 empty bands) on 4 vCPUs (AMD EPYC).", "Together these used 47 vCPU-minutes."]}}